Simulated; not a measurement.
{"title": "Co-reactant's ligand exchange, on α-cristobalite SiO₂(101) with 4.9 single silanols per nm²: first Ta(NMe₂)₅ binds at O–H and loses NMe₂ as HNMe₂; and in this step H₂O replaces the grafted group's NMe₂ with OH, releasing HNMe₂, helped by one H₂O from the gas, which passes the proton on", "sort": "co-reactant's ligand exchange", "process": "Steps of this sort occur in a co-reactant's half-cycle of atomic layer deposition. These molecules and this surface are one of many combinations that were calculated for comparison, and need not be a working process.", "equation": "O–Ta(NMe₂)₄* + H₂O + H₂O → O–Ta(NMe₂)₃(OH)* + HNMe₂ + H₂O", "notation": "A star marks what is bound to the surface. The atoms before a grafted atom count the surface's hydrogens that its ligands have taken, and it may be bonded to more. NMe₂ is dimethylamido. Energies from the gas include the helping molecule's own adsorption.", "surface": "α-cristobalite SiO₂(101) with 4.9 single silanols per nm², carrying the product of O–H* + Ta(NMe₂)₅ → O–Ta(NMe₂)₄* + HNMe₂. Its Ta atom is bonded to one O of the face's own", "molecules": ["Ta(NMe₂)₅, pentakis(dimethylamido)tantalum (PDMAT)", "H₂O, water", "HNMe₂, dimethylamine"], "series": [{"series": "on α-cristobalite SiO₂(101) with 4.9 single silanols per nm²: first TaL₅ binds at O–H and loses L as HL; and in this step H₂O replaces the grafted group's L with OH, releasing HL, helped by one H₂O from the gas, which passes the proton on", "what_changes": "the ligand L", "here": "NMe₂"}, {"series": "on α-cristobalite SiO₂(101) with 4.9 single silanols per nm²: first a precursor of Ta binds at O–H and loses NMe₂ as HNMe₂; and in this step H₂O replaces the grafted group's NMe₂ with OH, releasing HNMe₂, helped by one H₂O from the gas, which passes the proton on", "what_changes": "the rest of the precursor", "here": "Ta(NMe₂)₅"}, {"series": "on α-cristobalite SiO₂(101) with 4.9 single silanols per nm²: first Ta(NMe₂)₅ binds at O–H and loses NMe₂ as HNMe₂; and in this step H₂O replaces the grafted group's NMe₂ with OH, releasing HNMe₂, with or without a helper, whose own adsorption counts in energies from the gas", "what_changes": "the helping molecule", "here": "one H₂O from the gas, which passes the proton on"}], "method": {"slab": "The slab was cut from the bulk crystal, with two sheets of tetrahedra. Its lowest layers are held at the bulk's places, and their cut bonds are capped with H. Its top was annealed with the learned potential PET-MAD-S 1.6, and r²SCAN+rVV10 then chose among several forms. The cell has r²SCAN+rVV10's own lattice constants. For this record DFT relaxed all but the 40 held atoms of the slab's 148 (TaSi₃₂C₈H₃₉N₄O₆₄), in a periodic cell of 12.86 by 12.86 Å at 99° (1.63 nm²) that is 27.5 Å high. Any DFT that went into making the slab beforehand, as for its lattice constants, was done in our DFT code, another plane-wave PAW code.", "dft": "Plane-wave PAW DFT in VASP 6.6.1, with a cutoff of 500 eV, the Γ point alone, Gaussian smearing of 0.01 eV and a dipole correction. Each gas is one molecule in a box, at the same cutoff. The PAW datasets are VASP's C_GW_new, H_GW, N_GW_new, O_GW_new, Si and Ta_sv_GW, whose projectors are applied in real space on slabs. Structures were converged on r²SCAN+rVV10's own forces, to 0.03 eV/Å unless a doubt says otherwise, by our optimiser, in which a learned potential only chooses the next point. Each energy is then a single point from a fresh start, with its total moment held at a whole number. Where a closed shell on a slab had orbitals that polarise easily, or a narrow gap, a start with opposed moments was tried too, and a triplet if that won, if the gap was narrow or, in r²SCAN+rVV10, if one atom had filled and empty levels close together. A molecule with a small gap was tried at other total moments. Other methods began from r²SCAN+rVV10's moments, and on a slab kept an open shell's total. The lowest state is given, and that search can miss a lower one. The values in HSE06-D3(BJ), rev-vdW-DF2 and RPBE are such single points on r²SCAN+rVV10's structures, and not those methods' own minima or saddles. RPBE has no dispersion term, so can put a state that dispersion binds, as it does a large adsorbed molecule, far too high. Short launches in RPBE start each run, seed its spins, and print the charges of r²SCAN+rVV10's orbitals, which they then hold still. Their energies and forces, of which VASP can warn, aren't used.", "search": "Paths were searched with the potential PET-MAD (PET-MAD-S 1.6, learned from r²SCAN without spin), with D3(BJ) added. From 4 choices of reacting atoms it relaxed 224 poses with the bonds half made, tried to climb from 32 of them to saddles, and drove the bonds from 20 other starts, and found 41 paths, repeats included. A second learned potential made 172 further searches for saddles and relaxed 200 poses of the adsorbed gas. The path that is given began as the second potential's proposal. 10 of the lowest paths were then tried in DFT. The record gives one that runs downhill from the gas if there is one, and otherwise the lowest, preferring those without side reactions. Each saddle has a negative curvature in DFT, and was followed down on both sides. A lower path, or another reaction altogether, may exist. Any barrier between the gas and the path's start wasn't searched for in DFT.", "clusters": "A value “on a cluster” is the slab's in HSE06-D3(BJ), plus the named method's less HSE06-D3(BJ)'s on C2H17N4O3Ta, which is cut from each structure around the reacting atoms, with H on its 7 cut bonds. A gas is its own cluster. Those runs are PySCF's, all-electron and scalar-relativistic (X2C), with density fitting and no counterpoise correction. The functionals are in x2c-TZVPPall with added diffuse functions, and the VV10 and rVV10 terms are evaluated on densities that were converged without them. Whatever the cluster leaves out, such as most of a molecule's binding by dispersion, stays the hybrid's. As a test of the cut, the change from r²SCAN+rVV10 to HSE06-D3(BJ) in the barrier differs by 0.09 eV between cluster and slab, or 60% of that value. In six other cases, ωB97M-V's values on a cluster lay a mean 0.07 eV (6%) from its values on the whole slab in our DFT code, mostly binding more, and 0.19 eV (25%) for one adsorption.", "zero_point_terms": "They are harmonic, from the vibrations of 20 atoms at and around the reacting bonds, with all the others held. Each is for r²SCAN+rVV10's own states, and needn't suit a method whose value is between others. DFT's are from central differences of 0.03 Å, which soften the turning of an X–H, so that a free H₂'s or HF's reads up to about 200i cm⁻¹. "}, "known_errors": ["This sort of step missed our check against measurements. Against 4 measured apparent activation energies, of silanes with silica's OH and of water with Al–CH₃, with zero-point terms added, r²SCAN+rVV10 was off by 0.27 eV on average (31% of their mean size), and too low in 2. On the same structures the error was 0.26 eV (30%) in HSE06-D3(BJ), 0.28 eV (33%) in rev-vdW-DF2, 0.48 eV (56%) in RPBE. Of 5 differences over 0.3 eV between those cases, r²SCAN+rVV10 had the right sign in 3, and was off by 0.45 eV (55%) on average. One reference was measured in supercritical CO₂, and one is our slope through two measured rates. No barrier of a metal precursor, or on a nitride, was checked. As a rough test of energies, one molecule's ligand exchanges in r²SCAN+rVV10 released this share of a whole cycle's measured heat, which includes the film's condensation: 72% for Al₂O₃. These checks, and any counts of repeated searches, are from calculations in our DFT code, another code. On our DFT code's structures for 81 cases, VASP's barriers and energies differed from that code's by a mean 0.016 eV in r²SCAN+rVV10 (1.4% of their mean size), by 0.009 eV or less in HSE06-D3(BJ) and RPBE (under 1%), and by 0.031 eV in rev-vdW-DF2 (3%). In the 38 quickest of 64 cases that were repeated whole, r²SCAN+rVV10's values differed by a median 0.013 eV (1%). But three of those searches ended with another path or site, and had values up to fourfold, or 1.5 eV, apart.", "In 97 random steps of this kind, searched with one potential, a second search with twice the tries found a path more than 0.1 eV lower, or one with no barrier, in 16, where barriers averaged 0.9 eV. Three slower ones hadn't ended, and neither search can find a mechanism that wasn't among its routes.", "In our DFT code, a finer k-mesh moved barriers and reaction energies by under 0.01 eV on average (under 1%), and by 0.17 eV at most.", "Energies are electronic ones, extrapolated to no smearing, with no zero-point, thermal or entropy terms and no spin–orbit coupling. They hold for this slab and coverage, and the slab's size wasn't varied for this case."], "doubts": ["Some of these results are doubtful; see the notes after them."], "reacting_bonds": {"site_and_mechanism": "at the grafted Ta, with H₂O passing the proton on", "bonds_to_form": ["H150–O152", "H153–N123", "Ta112–O149"], "bonds_to_break": ["O152–H153", "O149–H150"], "bonds_free_to_break_or_stay": ["Ta112–N123"]}, "outcome": "One saddle was found on the path. The path's largest rise is from the path's end to the products apart.", "values": [{"quantity": "barrier", "definition": "The energy of the saddle less that of the adsorbed complex. The path itself starts 0.13 eV above the latter, and no barrier between those two was calculated.", "eV": {"r²SCAN+rVV10": 0.14, "HSE06-D3(BJ)": 0.41, "rev-vdW-DF2": 0.27, "RPBE": 0.83, "ωB97M-V on a cluster": 0.35}, "agreement": "The slab's 3 methods with dispersion span 0.27 eV, or 193% of r²SCAN+rVV10's value.", "zero_point_term_to_add_eV": {"r²SCAN+rVV10": -0.05}}, {"quantity": "saddle's energy from the gas", "definition": "The energy of the saddle less that of the reactants apart. It's negative where the saddle lies below the gas's level.", "eV": {"r²SCAN+rVV10": -1.12, "HSE06-D3(BJ)": -0.77, "rev-vdW-DF2": -0.89, "RPBE": 0.24, "ωB97M-V on a cluster": -0.82}, "agreement": "The slab's 3 methods with dispersion agree on the sign, and span 0.35 eV, or 31% of r²SCAN+rVV10's value. RPBE, without dispersion, has the opposite sign to r²SCAN+rVV10.", "zero_point_term_to_add_eV": {"r²SCAN+rVV10": 0.14}}, {"quantity": "reverse barrier", "definition": "The energy of the saddle less that of the path's end.", "eV": {"r²SCAN+rVV10": 0.76, "HSE06-D3(BJ)": 0.79, "rev-vdW-DF2": 0.73, "RPBE": 0.81, "ωB97M-V on a cluster": 0.9}, "agreement": "The slab's 3 methods with dispersion span 0.06 eV, or 8% of r²SCAN+rVV10's value.", "zero_point_term_to_add_eV": {"r²SCAN+rVV10": -0.14}}, {"quantity": "largest rise", "definition": "Each method's own largest rise from one state to a later one, between the reactants and the products, among the states that it calculated. In r²SCAN+rVV10 it's from the path's end to the products apart.", "eV": {"r²SCAN+rVV10": 1.46, "HSE06-D3(BJ)": 1.18, "rev-vdW-DF2": 1.25, "RPBE": 0.83, "ωB97M-V on a cluster": 1.26}, "agreement": "The slab's 3 methods with dispersion span 0.28 eV, or 19% of r²SCAN+rVV10's value.", "zero_point_term_to_add_eV": {"r²SCAN+rVV10": -0.22}}, {"quantity": "adsorption energy", "definition": "The energy of the adsorbed complex less that of the reactants apart. It's negative where the gas binds, before it reacts. Only places near the reacting sites were searched.", "eV": {"r²SCAN+rVV10": -1.26, "HSE06-D3(BJ)": -1.18, "rev-vdW-DF2": -1.15, "RPBE": -0.58, "ωB97M-V on a cluster": -1.17}, "agreement": "The slab's 3 methods with dispersion agree on the sign, and span 0.11 eV, or 9% of r²SCAN+rVV10's value. RPBE, without dispersion, has the same sign as r²SCAN+rVV10.", "zero_point_term_to_add_eV": {"r²SCAN+rVV10": 0.2}}, {"quantity": "reaction energy", "definition": "The energy of the products apart less that of the reactants apart. It's negative where the step releases energy. The surface after was relaxed from this path's end, and may not be in its lowest form.", "eV": {"r²SCAN+rVV10": -0.42, "HSE06-D3(BJ)": -0.38, "rev-vdW-DF2": -0.37, "RPBE": -0.9, "ωB97M-V on a cluster": -0.45}, "agreement": "The slab's 3 methods with dispersion agree on the sign, and span 0.05 eV, or 12% of r²SCAN+rVV10's value. RPBE, without dispersion, has the same sign as r²SCAN+rVV10.", "zero_point_term_to_add_eV": {"r²SCAN+rVV10": 0.06}}, {"quantity": "reaction energy to the lowest product found", "definition": "The same equation's energy, to the lowest product of a separate search over sites and conformers, which a learned potential proposed and DFT relaxed. No path to that product was calculated. This case's series take this value. Its route or site, before it relaxed: at the grafted Ta, with H₂O passing the proton on. In it Ta112 is bonded to N141, N123, O105, O149 and N132; O149 is bonded to H151 and Ta112.", "eV": {"r²SCAN+rVV10": -0.66, "HSE06-D3(BJ)": -0.65, "rev-vdW-DF2": -0.61, "RPBE": -1.05}, "agreement": "The slab's 3 methods with dispersion agree on the sign, and span 0.05 eV, or 8% of r²SCAN+rVV10's value. RPBE, without dispersion, has the same sign as r²SCAN+rVV10."}, {"quantity": "reaction energy before anything leaves", "definition": "The energy of the path's end less that of the reactants apart.", "eV": {"r²SCAN+rVV10": -1.88, "HSE06-D3(BJ)": -1.56, "rev-vdW-DF2": -1.62, "RPBE": -0.56, "ωB97M-V on a cluster": -1.72}, "agreement": "The slab's 3 methods with dispersion agree on the sign, and span 0.32 eV, or 17% of r²SCAN+rVV10's value. RPBE, without dispersion, has the same sign as r²SCAN+rVV10.", "zero_point_term_to_add_eV": {"r²SCAN+rVV10": 0.28}}, {"quantity": "desorption energy of what leaves", "definition": "The energy of the products apart less that of the path's end. It includes the surface's relaxation afterwards, and no barrier to it was searched for.", "eV": {"r²SCAN+rVV10": 1.46, "HSE06-D3(BJ)": 1.18, "rev-vdW-DF2": 1.25, "RPBE": -0.33, "ωB97M-V on a cluster": 1.26}, "agreement": "The slab's 3 methods with dispersion agree on the sign, and span 0.28 eV, or 19% of r²SCAN+rVV10's value. RPBE, without dispersion, has the opposite sign to r²SCAN+rVV10.", "zero_point_term_to_add_eV": {"r²SCAN+rVV10": -0.22}}], "rate_constants": {"about": "log₁₀ of rates in s⁻¹ over one saddle at one site, by harmonic transition-state theory. Each takes its method's energies, and r²SCAN+rVV10's quantum vibrations of the atoms that the zero-point terms cover, with those under 50 cm⁻¹ raised to that. The spread is that of the methods with dispersion. It isn't the whole error, since tunnelling, other paths, anharmonic motion and the other atoms' entropy are left out. None is given where a barrier is too low for the theory, or from a molecule that the method binds by under 3kT. They haven't been checked against measurements, and aren't rates of growth or etching.", "tables": [{"of": "From the adsorbed complex over the saddle. The molecule can desorb instead, so this doesn't rank gases by how readily they react. The products lie above this saddle, so the whole step can be far slower.", "rates": [{"celsius": 100, "log10_per_second": {"r²SCAN+rVV10": 10.1, "HSE06-D3(BJ)": 6.5, "rev-vdW-DF2": 8.5, "RPBE": 0.9, "ωB97M-V on a cluster": 7.3}, "spread_in_decades": 3.6}, {"celsius": 200, "log10_per_second": {"r²SCAN+rVV10": 10.3, "HSE06-D3(BJ)": 7.4, "rev-vdW-DF2": 9.0, "RPBE": 3.0, "ωB97M-V on a cluster": 8.0}, "spread_in_decades": 2.9}, {"celsius": 300, "log10_per_second": {"r²SCAN+rVV10": 10.4, "HSE06-D3(BJ)": 8.0, "rev-vdW-DF2": 9.3, "RPBE": 4.4, "ωB97M-V on a cluster": 8.5}, "spread_in_decades": 2.4}, {"celsius": 400, "log10_per_second": {"r²SCAN+rVV10": 10.4, "HSE06-D3(BJ)": 8.4, "rev-vdW-DF2": 9.5, "RPBE": 5.3, "ωB97M-V on a cluster": 8.8}, "spread_in_decades": 2.0}]}, {"of": "Backwards from the path's end over the saddle. The molecule can desorb instead, so this doesn't rank gases by how readily they react.", "rates": [{"celsius": 100, "log10_per_second": {"r²SCAN+rVV10": 4.1, "HSE06-D3(BJ)": 3.7, "rev-vdW-DF2": 4.5, "RPBE": null, "ωB97M-V on a cluster": 2.2}, "spread_in_decades": 2.3}, {"celsius": 200, "log10_per_second": {"r²SCAN+rVV10": 5.9, "HSE06-D3(BJ)": 5.6, "rev-vdW-DF2": 6.2, "RPBE": null, "ωB97M-V on a cluster": 4.4}, "spread_in_decades": 1.8}, {"celsius": 300, "log10_per_second": {"r²SCAN+rVV10": 7.1, "HSE06-D3(BJ)": 6.8, "rev-vdW-DF2": 7.3, "RPBE": null, "ωB97M-V on a cluster": 5.8}, "spread_in_decades": 1.5}, {"celsius": 400, "log10_per_second": {"r²SCAN+rVV10": 7.9, "HSE06-D3(BJ)": 7.6, "rev-vdW-DF2": 8.1, "RPBE": null, "ωB97M-V on a cluster": 6.8}, "spread_in_decades": 1.3}]}]}, "notes": ["HSE06-D3(BJ)'s exact exchange is on VASP's coarser grid (PRECFOCK = Fast). "], "states": {"about": "All of these are r²SCAN+rVV10's, unless a key names another method. An atom's number is its place in the cell, and a bonded neighbour is any atom within about 1.3 times the sum of the covalent radii, which at a saddle can be a mere contact. Energies count from the surface before the step, with any arriving gas far away. An imaginary wavenumber is from DFT's curvature along a direction that the optimiser's model gave, so its size is roughly a lower limit. Stiff vibrations are the harmonic ones above 1300 cm⁻¹, of the atoms around the reacting bonds alone. A slab's gap and edges are those of the whole thin slab at its k-points, surface states and underside included, so they aren't the material's own. Where a molecule has no bound empty level, its LUMO is a state of its box. The dipole is the whole cell's, and is positive where its positive end is on top. Bader's charges are from VASP's smooth valence density, in basins that critic2 found, and in tests lay up to 0.23 e from those of our DFT code (about 6% of Si's, and 10% of H's). ", "in_order": [{"state": "the surface before the step", "is": "a minimum", "lengths_Å": {"Ta112–N123": 1.98}, "bonded_neighbours_Å": {"Ta112": "N132 1.95, N123 1.98, N141 2.03, N114 2.07, O105 2.02", "N123": "C124 1.46, C122 1.46, Ta112 1.98"}, "bader_charges_e": {"Ta112": 2.62, "N123": -1.27}, "gap_eV": {"r²SCAN+rVV10": 3.81, "HSE06-D3(BJ)": 4.72}, "band_edges_from_the_vacuum_eV": {"r²SCAN+rVV10": {"highest_filled": -5.08, "lowest_empty": -1.26}, "HSE06-D3(BJ)": {"highest_filled": -5.68, "lowest_empty": -0.96}}, "dipole_e_Å": 0.61}, {"state": "the first arriving gas", "is": "a molecule of H₂O", "lengths_Å": {"O149–H150": 0.96}, "stiff_vibrations_per_cm": [1629, 3778, 3882], "bonded_neighbours_Å": {"O149": "H150 0.96, H151 0.96", "H150": "O149 0.96"}, "bader_charges_e": {"O149": -1.25, "H150": 0.62}, "homo_lumo_gap_eV": {"r²SCAN+rVV10": 7.19, "HSE06-D3(BJ)": 7.95}}, {"state": "the second arriving gas", "is": "a molecule of H₂O", "lengths_Å": {"O152–H153": 0.96}, "stiff_vibrations_per_cm": [1629, 3778, 3882], "bonded_neighbours_Å": {"O152": "H153 0.96, H154 0.96", "H153": "O152 0.96"}, "bader_charges_e": {"O152": -1.25, "H153": 0.62}, "homo_lumo_gap_eV": {"r²SCAN+rVV10": 7.19, "HSE06-D3(BJ)": 7.95}}, {"state": "the adsorbed complex", "is": "a minimum off the path, the lowest that was found with the gas whole, which may lie at another site", "energy_eV": -1.26, "lengths_Å": {"H150–O152": 3.35, "O152–H153": 0.96, "O149–H150": 1.0, "H150–N123": 1.75, "O149–H110": 1.68}, "bonded_neighbours_Å": {"H110": "O107 0.99", "N123": "C124 1.46, C122 1.47, Ta112 2.07", "O149": "H151 0.98, H150 1.00", "H150": "O149 1.00", "O152": "H153 0.96, H154 0.98", "H153": "O152 0.96"}, "bader_charges_e": {"H110": 0.69, "N123": -1.27, "O149": -1.37, "H150": 0.66, "O152": -1.32, "H153": 0.65, "sum over the atoms from the gas": -0.01}, "gap_eV": {"r²SCAN+rVV10": 3.72, "HSE06-D3(BJ)": 4.63}, "dipole_e_Å": 0.78}, {"state": "the path's start", "is": "a minimum", "energy_eV": -1.14, "lengths_Å": {"H150–O152": 1.61, "H153–N123": 1.73, "Ta112–O149": 2.32, "O152–H153": 1.01, "O149–H150": 0.99, "Ta112–N123": 2.1}}, {"state": "the saddle", "is": "a saddle", "energy_eV": -1.12, "lengths_Å": {"H150–O152": 1.5, "H153–N123": 1.42, "Ta112–O149": 2.27, "O152–H153": 1.12, "O149–H150": 1.02, "Ta112–N123": 2.17}, "angles_deg": {"H153–O152–H150": 81, "O149–H150–O152": 154, "O152–H153–N123": 164, "Ta112–N123–H153": 100, "H150–O149–Ta112": 110, "N123–Ta112–O149": 74}, "imaginary_wavenumber_per_cm": 363, "bonded_neighbours_Å": {"Ta112": "N132 1.99, N141 2.02, N114 2.10, N123 2.17, O105 1.99, O149 2.27", "N123": "C124 1.46, C122 1.47, Ta112 2.17", "O149": "H151 0.96, H150 1.02, Ta112 2.27", "H150": "O149 1.02", "O152": "H154 0.97, H153 1.12", "H153": "O152 1.12"}, "bader_charges_e": {"Ta112": 2.73, "N123": -1.24, "O149": -1.34, "H150": 0.69, "O152": -1.38, "H153": 0.6}, "gap_eV": {"r²SCAN+rVV10": 3.1, "HSE06-D3(BJ)": 4.05}, "dipole_e_Å": 0.68}, {"state": "the path's end", "is": "a minimum", "energy_eV": -1.88, "lengths_Å": {"H150–O152": 0.99, "H153–N123": 1.03, "Ta112–O149": 2.03, "O152–H153": 1.94, "O149–H150": 1.62, "Ta112–N123": 2.35}, "bonded_neighbours_Å": {"Ta112": "O105 1.99, O149 2.03, N141 2.03, N132 2.03, N114 2.07, N123 2.35", "N123": "H153 1.03, C124 1.47, C122 1.47, Ta112 2.35", "O149": "H151 0.96, Ta112 2.03", "H150": "O152 0.99", "O152": "H154 0.97, H150 0.99", "H153": "N123 1.03"}, "bader_charges_e": {"Ta112": 2.75, "N123": -1.23, "O149": -1.32, "H150": 0.66, "O152": -1.33, "H153": 0.51}, "gap_eV": {"r²SCAN+rVV10": 3.48, "HSE06-D3(BJ)": 4.41}, "dipole_e_Å": 0.78}, {"state": "the surface after the step", "is": "a minimum", "lengths_Å": {"Ta112–O149": 1.91}, "stiff_vibrations_per_cm": [3478], "bonded_neighbours_Å": {"Ta112": "O149 1.91, O105 1.95, N141 1.98, N132 2.03, N114 2.06", "O149": "H151 0.98, Ta112 1.91"}, "bader_charges_e": {"Ta112": 2.73, "O149": -1.27}, "gap_eV": {"r²SCAN+rVV10": 3.63, "HSE06-D3(BJ)": 4.59}, "band_edges_from_the_vacuum_eV": {"r²SCAN+rVV10": {"highest_filled": -5.12, "lowest_empty": -1.5}, "HSE06-D3(BJ)": {"highest_filled": -5.74, "lowest_empty": -1.15}}, "dipole_e_Å": 0.49}, {"state": "the first leaving gas", "is": "a molecule of C₂H₇N", "lengths_Å": {"H153–N123": 1.01}, "bonded_neighbours_Å": {"N123": "H153 1.01, C122 1.45, C124 1.45", "H153": "N123 1.01"}, "bader_charges_e": {"N123": -1.14, "H153": 0.39}, "homo_lumo_gap_eV": {"r²SCAN+rVV10": 5.13, "HSE06-D3(BJ)": 5.61}}, {"state": "the second leaving gas", "is": "a molecule of H₂O", "lengths_Å": {"H150–O152": 0.96}, "stiff_vibrations_per_cm": [1637, 3782, 3885], "bonded_neighbours_Å": {"H150": "O152 0.96", "O152": "H150 0.96, H154 0.96"}, "bader_charges_e": {"H150": 0.62, "O152": -1.23}, "homo_lumo_gap_eV": {"r²SCAN+rVV10": 7.2, "HSE06-D3(BJ)": 7.96}}]}, "structures": {"about": "Positions in Å of the reacting groups and the atoms that hold them, with the vacuum along +z. The slab is periodic in its plane, so two bonded atoms may be printed a cell apart. The minima and saddles are r²SCAN+rVV10's.", "the path's start": "O105 4.75 11.69 14.38; Ta112 4.20 11.71 16.31; N114 2.29 10.86 15.96; C122 7.19 12.55 16.11; N123 6.26 11.59 16.69; C124 6.83 11.06 17.92; H125 6.86 12.88 15.13; H126 8.19 12.10 15.98; H127 7.32 13.44 16.75; H128 7.76 10.51 17.72; H129 6.13 10.38 18.41; H130 7.08 11.86 18.63; N132 3.85 13.66 16.26; N141 3.83 11.73 18.30; O149 4.55 9.45 16.64; H150 5.46 9.16 16.36; H151 3.95 8.85 16.17; O152 6.71 9.30 15.37; H153 6.68 10.26 15.67; H154 7.62 8.99 15.18", "the saddle": "O105 4.74 11.71 14.38; Ta112 4.18 11.69 16.30; N114 2.30 10.83 15.96; C122 7.16 12.65 16.13; N123 6.32 11.55 16.62; C124 6.86 11.08 17.90; H125 6.89 12.91 15.11; H126 8.21 12.34 16.12; H127 7.08 13.54 16.76; H128 7.86 10.63 17.75; H129 6.21 10.32 18.34; H130 6.97 11.90 18.62; N132 3.84 13.65 16.27; N141 3.87 11.73 18.30; O149 4.61 9.48 16.59; H150 5.51 9.23 16.19; H151 3.98 8.85 16.21; O152 6.68 9.45 15.29; H153 6.64 10.45 15.77; H154 7.57 9.06 15.24", "the path's end": "O105 4.78 11.79 14.42; Ta112 4.15 11.75 16.32; N114 2.29 10.90 16.01; C122 7.09 13.22 16.23; N123 6.48 11.92 16.56; C124 7.06 11.38 17.81; H125 6.80 13.52 15.23; H126 8.18 13.16 16.27; H127 6.76 13.98 16.95; H128 8.13 11.19 17.67; H129 6.55 10.46 18.08; H130 6.94 12.11 18.61; N132 3.71 13.73 16.20; N141 3.99 12.00 18.32; O149 4.76 9.85 16.68; H150 6.12 9.39 15.92; H151 4.17 9.10 16.52; O152 6.73 9.45 15.14; H153 6.74 11.27 15.81; H154 7.49 8.85 15.21"}, "notes_on_the_results": {"doubts": ["One of the potential's lowest adsorbed complexes reacted as DFT relaxed it, by this step or another, so there may be a way with no barrier, or a deeper well before the saddle."]}, "run_times": ["search for the lowest product with the learned potential PET-MAD and D3(BJ), 2 runs (154 to 158 atoms): 723 to 1,082 s each on 16 vCPUs (AMD EPYC).", "first guesses at the step's saddles with the learned potential PET-MAD and D3(BJ), 2 runs (154 to 158 atoms): 570 to 590 s each on 16 vCPUs (Intel Xeon).", "relaxations with a learned potential, and not DFT, 3 runs (141 to 154 atoms): 30 to 66 s each on one shared H100.", "checks of the proposed structures with the learned potential PET-MAD and D3(BJ), 3 runs (154 to 158 atoms): 81 to 644 s each on 8 vCPUs (AMD EPYC, Intel Xeon).", "search for the step's paths with the learned potential PET-MAD and D3(BJ) (154 atoms): 8,563 s on 16 vCPUs (AMD EPYC).", "searches for saddles and their ends with a learned potential, and not DFT, 3 runs (154 atoms): 21 to 923 s each on one shared H100.", "single points of a molecule or a capped cluster in HSE06-D3(BJ), ωB97M-V, r²SCAN+rVV10, in a triple-zeta basis, in PySCF, 8 runs (3 to 27 atoms): 9 to 406 s each on 8 vCPUs (AMD EPYC, Intel Xeon)."]}